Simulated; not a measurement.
{"formula": "Ca4Rh3H12", "space_group": "Im-3m", "property": "plasma frequency and Fermi velocity", "method": {"name": "r²SCAN", "program": "The DFT code and BoltzTraP2 26.3.1", "known_error": "In our tests on 28 metals, its plasma frequencies missed the measured ones by 13% in the median and were mostly too high, most of all in the magnets Fe and FeSn, at 1.7 and 2.6 times the measured."}, "notes": ["BoltzTraP2 interpolated the bands from 286 irreducible k-points. The sums over the Fermi surface are at 300 K, without spin–orbit coupling. The plasma frequency is Drude's, unscreened. All electrons are taken to have one mean free path λ, which isn't calculated. Correlations that make electrons heavier are left out."], "structure": {"cell": {"a": 7.26}, "sites": [["Ca", "8c", 0.25, 0.25, 0.25], ["Rh", "6b", 0, 0.5, 0.5], ["H", "12d", 0.25, 0, 0.5], ["H", "12e", 0.2669, 0, 0]], "relaxed_in": "r²SCAN", "starting_structure": "a calculated one from the Materials Project"}, "values": {"plasma_frequency_eV": 4.75, "rms_fermi_velocity_1e5_m_per_s": 8.27, "resistivity_times_mean_free_path_1e-16_ohm_m2": 18.6}, "ground_state": {"method": "r²SCAN", "program": "dft", "energy_above_hull_meV_per_atom": 0, "magnetic_order": "none"}, "notes_on_the_results": {"notes": ["On their own k-mesh, these sums have 0.13 states per eV and atom at the Fermi level."]}, "run_times": {"this_property": ["r²SCAN single point with band energies (19 atoms, 7×7×7 k-mesh, bands at 29 k-points): 13 s on 4 vCPUs (AMD EPYC).", "r²SCAN single point with band energies, 6 runs (19 atoms, 7×7×7 k-mesh): from 10 s (bands at 56 k-points) to 27 s (bands at 320 k-points) on 16 vCPUs (AMD EPYC), summing to 1.7 min.", "BoltzTraP2, band interpolation and Boltzmann transport, 4 runs (19 atoms, 4 bands): from 6 s (286 irreducible k-points) to 9 s (120 irreducible k-points) on 4 vCPUs (AMD EPYC), summing to 30 s.", "Together these used 30 vCPU-minutes."]}}